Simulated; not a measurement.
{"formula": "KPaO2Se", "space_group": "P4mm", "property": "electric field gradients and quadrupole couplings", "method": {"name": "r²SCAN", "program": "dft", "known_error": "In our tests on 74 crystals, 83 quadrupole couplings of various elements lay typically 10% from the measured ones, and within 25% four times in five, though small ones can be far off."}, "notes": ["The gradients are for atoms at rest. Vzz is the tensor's principal value of largest size. A coupling is the size of eQVzz/h, for the isotope's tabulated quadrupole moment Q (Stone, IAEA, INDC(NDS)-0833, 2021). The gradients are calculated with harder PAW data than usual, which can change the gradients at elements other than Pa by about a tenth.", "Spin–orbit coupling is left out, which can move the gradients at and beside Pa. In our tests it moved some heavy elements' by next to nothing, and Bi's in Bi₂Se₃ by over half.", "The remaining notes are on the crystal's structure and ground state.", "Few compounds of Pa have been made, so a missing competing phase is likelier than usual.", "Where empty 5f levels set the gap, that in r²SCAN can be far narrower than a hybrid functional's, and we haven't tested it against measurement.", "With spin–orbit coupling a gap in r²SCAN is usually too narrow, so it needn't be nearer the real one than the gap without."], "structure": {"cell": {"a": 4.304, "c": 5.74}, "sites": [["K", "1a", 0, 0, 0], ["Pa", "1b", 0.5, 0.5, 0.3869], ["O", "2c", 0.5, 0, 0.3571], ["Se", "1b", 0.5, 0.5, 0.8764]], "relaxed_in": "r²SCAN", "starting_structure": "a calculated one from the Alexandria database"}, "values": {"sites": {"K": {"Vzz_1e21_V_per_m2": 2.43, "asymmetry": 0.0, "isotope": "39K", "quadrupole_coupling_size_MHz": 3.54, "highest_NQR_line_MHz": 1.77}, "Pa": {"Vzz_1e21_V_per_m2": 55.2, "asymmetry": 0.0, "Vzz_axis": "along c"}, "O": {"Vzz_1e21_V_per_m2": -1.6, "asymmetry": 0.1, "isotope": "17O", "quadrupole_coupling_size_MHz": 0.992, "highest_NQR_line_MHz": 0.297}, "Se": {"Vzz_1e21_V_per_m2": 9.23, "asymmetry": 0.0}}}, "ground_state": {"method": "r²SCAN", "program": "dft", "energy_above_hull_meV_per_atom": 62, "magnetic_order": "none"}, "run_times": {"this_property": ["r²SCAN single point with electric field gradients (5 atoms, 360 k-points, 800 eV cutoff): 17 s on 4 vCPUs (AMD EPYC)."]}}